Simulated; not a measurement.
{"property": "XPS core-level shifts at a defect", "host": "α-Al₂O₃", "formula": "Al2O3", "space_group": "R-3c", "defect": "F on a site of O next to Hf on a site of Al", "symbol": "F_O–Hf_Al(0)", "charge": 0, "series": ["Core-level shifts of F in α-Al₂O₃", "Core-level shifts of Hf in α-Al₂O₃", "Core-level shifts of the host's atoms around a guest on a site of O next to Hf on a site of Al in α-Al₂O₃"], "method": "Every value is calculated by DFT, and not measured, in the plane-wave PAW program VASP 6.6.1. The cell has 190 sites, on a lattice from r²SCAN in our DFT code, with one mean-value k-point, a cutoff of 410 eV and the PAW files Al_GW, F, Hf_sv_GW and O. The start is the lowest state of this charge in an earlier search of many sites, shapes and spins, in r²SCAN and HSE06. Its relaxation is in the meta-GGA r²SCAN, as a closed shell. That state's bonds, charges and core levels are used to choose at most three atoms, within 5.5 Å of the defect. On that structure, r²SCAN, the screened hybrid HSE06 and the GGA PBEsol give each one's binding energy as the difference of two total energies (ΔSCF), without and with a whole core hole. Its electron leaves the cell, the valence electrons relax, and the atoms and the other core electrons are held. The hole has no spin, and there is no spin–orbit coupling. Such an energy holds a constant of the PAW file, so only its shift is given, from a reference in the same supercell. Our own code aligns each cell with the perfect one by its far atoms' core levels, and takes out the potential of a charged defect's images, as Kumagai and Oba's point charges (Phys. Rev. B 89, 195205) in the crystal's calculated static permittivity. Bader charges are from critic2, with the smooth valence density summed in the whole density's basins, so they can differ from all-electron ones. The warm-ups start from neutral atoms' density, which in a charged cell draws a harmless warning from VASP's mixer (BRMIX).", "definitions": "A positive shift is to a higher binding energy. It's that between two peaks of one sample, with one Fermi level, in the limit of few defects. A defect that moves the Fermi level also moves all the peaks together, which isn't counted. A charged defect's own potential is counted, with no screening by free carriers or by a nearby defect of the other sign. The initial-state part is from the Kohn–Sham core level in the ground state, and the screening part is the rest, which is negative where the electrons screen the hole better than at the reference. The final state is the one that an SCF with a closed shell reached, and there are no satellites, widths or intensities. Few atoms lie beside a dilute defect, so a shift doesn't show that its peak could be seen. A small v is a vacancy.", "lab_check": "This method missed its lab check, whose mark was a mean miss of 25%. On 36 shifts of a host's atom with one or two known bonds changed, r²SCAN's mean miss was 0.63 eV, or 56% of the measured shifts' mean size (59% in HSE06 and 52% in PBEsol). Of the 34 that were measured at 0.3 eV or more, it gave 33 the right sign and 1 almost no shift, but it gave the smaller shift of Si–H in silicon the wrong sign. All are lines of O, C, Si, Ge or As, so no metal's line was checked, and none was measured at a lone defect in a bulk crystal. They are of the same bond at a surface, at an interface or in a film, where its strain, screening and charge differ. Our shift was too large in 13 of the 14 where our defect was charged (mostly O–H), and too small in 15 of the 22 where it was neutral. On 6 shifts between two forms of a guest, mostly in heavily doped or implanted samples, r²SCAN's mean miss was 2.55 eV (89%), with every sign right. Most of that miss is from two shifts in SiO₂ between forms of opposite charge, which it made about 2.5 times too large.", "known_error": "In our tests in r²SCAN, a cell about twice as large moved 35 shifts at 16 charged defects by a mean 0.02 eV (1.5% of their mean size) and at most 0.08, and 12 shifts at 6 neutral ones by a mean 0.04 eV (6%) and at most 0.15, at a deep defect in silicon. A cutoff of 600 eV with harder PAW files for the light elements moved 20 shifts by a mean 0.01 eV (0.7%). Like atoms' core levels in the perfect cells differ by up to 0.04 eV, and mostly by under 0.01, so a shift of under 0.1 eV means little. Searching 61 defects again, with three times the random moves, found a lower state at 7 of their 183 stable charges (4%).", "notes": ["In our tests on a few gas molecules, this PAW file for Hf, with its frozen core, made Hf 4f shifts from the HfO₂ molecule's line about 0.3 eV (19%) larger than all-electron ΔSCF's in PySCF."], "lines": [{"line": "F 1s", "atom": "F1", "which": "the defect's own F", "neighbours_in_r²SCAN": "2 Al at 1.82 to 1.86 Å, 1 Hf at 2.17 Å and 1 O at 2.31 Å", "Bader_charge_in_r²SCAN_e": -0.92, "against": "the line of F_O(+1) in the same crystal", "shift_eV": {"r²SCAN": -1.31, "HSE06": -1.27, "PBEsol": -1.24}, "agreement_between_methods": "The three methods agree on the sign. They span 0.07 eV, or 5% of their mean size.", "parts_in_r²SCAN_eV": {"initial_state": -1.22, "screening": -0.09}, "alignment_and_images_included_in_r²SCAN_eV": -0.26, "reference_sites_in_r²SCAN": [{"neighbours": "4 Al at 1.94 to 2.18 Å", "Bader_charge_e": -0.94}]}, {"line": "Hf 4f", "atom": "Hf2", "which": "the defect's own Hf", "neighbours_in_r²SCAN": "5 O at 2.05 to 2.13 Å, 1 F at 2.17 Å and 1 Al at 2.62 Å", "Bader_charge_in_r²SCAN_e": 1.75, "against": "the line of Hf_Al(+1) in the same crystal", "shift_eV": {"r²SCAN": -2.55, "HSE06": -2.6, "PBEsol": -2.26}, "agreement_between_methods": "The three methods agree on the sign. They span 0.34 eV, or 14% of their mean size.", "parts_in_r²SCAN_eV": {"initial_state": -2.08, "screening": -0.47}, "alignment_and_images_included_in_r²SCAN_eV": -0.34, "reference_sites_in_r²SCAN": [{"neighbours": "6 O at 1.97 to 2.12 Å", "Bader_charge_e": 2.6}]}, {"line": "O 1s", "atom": "O6", "which": "the O whose bonds the defect changes most, or one of several such, which is on or near a site of its own, 2.0 Å from the nearest part of the defect", "neighbours_in_r²SCAN": "2 Al at 1.77 to 1.79 Å and 1 Hf at 2.05 Å", "Bader_charge_in_r²SCAN_e": -1.56, "against": "the line of O in the perfect crystal", "shift_eV": {"r²SCAN": -1.13, "HSE06": -1.12, "PBEsol": -1.04}, "agreement_between_methods": "The three methods agree on the sign. They span 0.09 eV, or 8% of their mean size.", "parts_in_r²SCAN_eV": {"initial_state": -0.73, "screening": -0.4}, "alignment_and_images_included_in_r²SCAN_eV": 0.08, "reference_sites_in_r²SCAN": [{"neighbours": "4 Al at 1.86 to 1.97 Å", "Bader_charge_e": -1.67}]}], "structure_in_r²SCAN": {"shape": "One F lies 0.66 Å from a 4-fold site of O, with 2 Al at 1.82 to 1.86 Å, 1 Hf at 2.17 Å and 1 O at 2.31 Å. One Hf lies on a 6-fold site of Al, with 5 O at 2.05 to 2.13 Å, 1 F at 2.17 Å and 1 Al at 2.62 Å. Those two atoms are 2.17 Å apart.", "largest_force_eV_per_Å": 0.03, "triplet_above_the_closed_shell_at_this_structure_and_k_point_eV": 1.27, "nearest_and_most_shifted_atoms": {"columns": "atom, x, y and z (Å from the defect's middle), Bader charge (e), and initial-state shift (eV; Al 2p, F 1s, Hf 4f and O 1s) from its own site in the perfect crystal, or for one of the defect's own atoms from its reference", "rows": ["F1 -0.556 -0.854 0.366 -0.92 -1.22", "Hf2 0.556 0.855 -0.366 +1.75 -2.08", "Al3 0.586 -2.118 -0.290 +2.51 +0.30", "Al4 -1.932 -0.527 1.574 +2.51 +0.54", "O5 -0.319 2.454 0.560 -1.55 -0.73", "O6 2.359 0.910 0.605 -1.56 -0.73", "O7 1.291 -0.776 -1.496 -1.59 +0.07", "O8 -1.232 0.976 -1.500 -1.59 -0.15", "O9 1.566 2.357 -1.485 -1.59 -0.26", "O10 -0.925 -1.998 -1.611 -1.67 -0.14", "O11 -2.617 -2.030 0.685 -1.67 -0.05", "O12 -0.388 -3.328 0.642 -1.67 +0.12", "Al13 0.519 0.845 2.251 +2.10 -1.56", "O14 -1.100 -1.755 2.806 -1.67 +0.23", "O15 -2.756 0.872 0.686 -1.67 +0.16", "Al16 -1.930 2.317 -0.203 +2.51 -0.22", "Al17 3.048 2.325 -0.202 +2.50 -0.42"]}, "references": {"F_O(+1)": "One F lies on a 4-fold site of O, with 4 Al at 1.94 to 2.18 Å.", "Hf_Al(+1)": "One Hf lies on a 6-fold site of Al, with 6 O at 1.97 to 2.12 Å."}, "primitive_cell_Å": ["-4.7596 0.0000 0.0000", "2.3798 -4.1219 0.0000", "-2.3798 1.3740 4.3321"], "supercell_matrix": [[-2, -3, -1], [0, 2, -1], [3, 0, -1]], "nearest_image_Å": 12.7}, "run_times": ["r²SCAN relaxation in VASP, with core levels and a triplet's single point, 3 runs (190 atoms): 535 to 688 s each on 16 vCPUs (AMD EPYC).", "r²SCAN relaxation of the perfect cell in VASP, with core levels and Bader charges (190 atoms): 284 s on 16 vCPUs (AMD EPYC).", "r²SCAN single point in VASP, and its Bader charges in critic2, 4 runs (190 atoms): 190 to 267 s each on 16 vCPUs (AMD EPYC).", "r²SCAN single points without a core hole and with each, in VASP, from a semilocal warm-up, 4 runs (190 atoms): 305 to 1,211 s each on 16 vCPUs (AMD EPYC, Intel Xeon).", "HSE06 single point without a core hole, in VASP, from a semilocal warm-up, 4 runs (190 atoms): 828 to 1,500 s each on 16 vCPUs (AMD EPYC, Intel Xeon).", "HSE06 single point with a core hole, in VASP, from a semilocal warm-up, 6 runs (190 atoms): 793 to 1,597 s each on 16 vCPUs (AMD EPYC, Intel Xeon).", "PBEsol single points without a core hole and with each, in VASP, from a semilocal warm-up, 4 runs (190 atoms): 228 to 639 s each on 16 vCPUs (AMD EPYC).", "PBEsol single point without a core hole, in VASP, from a semilocal warm-up (190 atoms): 63 s on 16 vCPUs (Intel Xeon)."]}